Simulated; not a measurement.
{"formula": "AgInTe2", "space_group": "I-42d", "property": "each d shell's own U and V, and the gap and moments with them", "method": {"name": "linear response for U and V, starting from the crystal as relaxed in r²SCAN+rVV10", "program": "dft", "settings": {"element": "Ag"}, "run_in": "PBEsol+U+V", "as_run": ["Linear response in the DFT code, in PBEsol, gives this crystal no U. Ag has a full d shell, with every orbital at least 98% filled, and a full shell barely responds to a shift of its levels, so that a U from it would mean nothing."], "in_general": "U, the repulsion within a d shell, and V, that with the ligands' p shells, come from their occupations' response to shifted levels, self-consistently in PBEsol, on the ground state's structure and magnetic order. A U belongs to its functional and orbitals, here the 2+ ions'. Gaps missed measured ones by 0.7 eV on average. A 3d oxide's valence top can be falsely O p, as in LiCoO₂. The DFT code calculates the states, their responses and each U and V. Our own scripts take means, gaps and orbitals' shares from its outputs, and the middle of any V that it gives only as a range."}, "values": {"mean_U_by_linear_response_in_eV": null, "mean_V_to_the_ligands_by_linear_response_in_eV": null, "band_gap_by_PBEsol+U+V_in_eV": null, "largest_moment_of_an_atom_by_PBEsol+U+V_in_μB": null, "d_share_of_the_valence-band_top_by_PBEsol+U+V_in_%": null}, "structure": {"cell": {"a": 6.481, "c": 12.74}, "sites": [["Ag", "4a", 0, 0, 0], ["In", "4b", 0, 0, 0.5], ["Te", "8d", 0.2459, 0.25, 0.125]], "relaxed_in": "r²SCAN+rVV10", "starting_structure": "a measured one from the Crystallography Open Database"}, "notes_on_the_results": {"notes": ["Linear response in the DFT code, in PBEsol, gives this crystal no U. Ag has a full d shell, with every orbital at least 98% filled, and a full shell barely responds to a shift of its levels, so that a U from it would mean nothing."]}, "run_times": {"this_calculation": ["PBEsol+U+V ground state (8 atoms, 2×2×2 k-mesh): 2 s on 16 vCPUs (Intel Xeon)."]}}